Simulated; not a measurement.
{"formula": "Rb2PbCdF6", "space_group": "Fm-3m", "property": "band gap", "method": {"name": "HSE06, without phonons or spin–orbit coupling, but for the values that name the coupling", "program": "dft", "known_error": "In our tests on ten halides of Tl or Pb, HSE06 without spin–orbit coupling missed the measured gap by 0.3 eV on average, either way."}, "notes": ["HSE06's band edges were sought on its k-mesh, at points where the ground state's bands lie at or near their edges, and where its own levels pointed to a narrower gap. So a place that symmetry doesn't fix is usually taken from those bands, and is only rough.", "The change that spin–orbit coupling makes to the gap is from HSE06 made self-consistent with it.", "In our tests on five halides of Tl or Pb, HSE06's gap with the coupling was 0.4 to 1.0 eV narrower than the measured one.", "Coordinates of k are in the reciprocal axes of the conventional cell."], "values": {"band_gap_eV": 4.93, "gap_type": "indirect", "valence_top_at": "X", "conduction_bottom_at": "L", "least_direct_gap_eV": 5.71, "least_direct_gap_at": "near k = (0.71, 0.43, 0.33)", "band_gap_with_spin_orbit_eV": 4.7, "least_direct_gap_with_spin_orbit_eV": 5.44}, "structure": {"cell": {"a": 9.205}, "sites": [["Rb", "8c", 0.25, 0.25, 0.25], ["Pb", "4a", 0, 0, 0], ["Cd", "4b", 0.5, 0.5, 0.5], ["F", "24e", 0.26, 0, 0]], "relaxed_in": "r²SCAN", "starting_structure": "a calculated one from the Alexandria database"}, "ground_state": {"method": "r²SCAN", "program": "dft", "energy_above_hull_meV_per_atom": 33, "band_gap_eV": 4.06, "band_gap_with_spin_orbit_eV": 3.83, "magnetic_order": "none"}, "run_times": {"this_property": ["HSE06 single point with band energies, 2 runs (10 atoms, 3×3×3 k-mesh): 9 s (bands at 4 k-points) and 16 s (bands at 3 k-points) on 16 vCPUs.", "HSE06+SOC single point with band energies (10 atoms, 3×3×3 k-mesh, bands at 3 k-points): 95 s on 16 vCPUs (Intel Xeon).", "Together these used 32 vCPU-minutes."]}}